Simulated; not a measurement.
{"title": "First ligand exchange, on β-Si₃N₄(0001) with 6.0 NH₂ and 6.0 NH per nm²: Al(OiPr)₃ monomer binds at N–H and loses OiPr as iPrOH", "sort": "first ligand exchange", "process": "Steps of this sort occur in a precursor's half-cycle of atomic layer deposition. These molecules and this surface are one of many combinations that were calculated for comparison, and need not be a working process.", "equation": "N–H* + Al(OiPr)₃ → N–Al(OiPr)₂* + iPrOH", "notation": "A star marks what is bound to the surface. OiPr is isopropoxo. Al(OiPr)₃ arrives as a monomer. Such compounds can form dimers or chains, and the energies leave out what it takes to part those.", "surface": "β-Si₃N₄(0001) with 6.0 NH₂ and 6.0 NH per nm²", "molecules": ["Al(OiPr)₃, triisopropoxoaluminium", "iPrOH, isopropanol"], "series": [{"series": "on several surfaces: Al(OiPr)₃ monomer binds at X–H and loses OiPr as iPrOH", "what_changes": "the surface", "here": "β-Si₃N₄(0001) with 6.0 NH₂ and 6.0 NH per nm²"}, {"series": "on β-Si₃N₄(0001) with 6.0 NH₂ and 6.0 NH per nm²: M(OiPr)₃ binds at N–H and loses OiPr as iPrOH", "what_changes": "the central atom M", "here": "Al (monomer)"}, {"series": "on β-Si₃N₄(0001) with 6.0 NH₂ and 6.0 NH per nm²: AlL₃ binds at N–H and loses L as HL", "what_changes": "the ligand L", "here": "OiPr (monomer)"}, {"series": "on β-Si₃N₄(0001) with 6.0 NH₂ and 6.0 NH per nm²: a precursor of Al binds at N–H and loses OiPr as iPrOH", "what_changes": "the rest of the precursor", "here": "Al(OiPr)₃ monomer"}], "method": {"slab": "The slab was cut from the bulk crystal, with five atomic planes. Its lowest layers are held at the bulk's places, and their cut bonds are capped with H. Its top was annealed with the learned potential PET-MAD-S 1.6, and r²SCAN+rVV10 then chose among several forms. The cell has r²SCAN+rVV10's own lattice constants. The crystal's own narrow channels run straight through the slab, to its held back. For this record DFT relaxed all but the 60 held atoms of the slab's 159 (Si₄₅N₆₉H₄₅), in a periodic cell of 13.16 by 13.16 Å at 120° (1.50 nm²) that is 27.5 Å high. Any DFT that went into making the slab beforehand, as for its lattice constants, was done in our DFT code, another plane-wave PAW code.", "dft": "Plane-wave PAW DFT in VASP 6.6.1, with a cutoff of 500 eV, the Γ point alone, Gaussian smearing of 0.01 eV and a dipole correction. Each gas is one molecule in a box, at the same cutoff. The PAW datasets are VASP's Al, C_GW_new, H_GW, N_GW_new, O_GW_new and Si, whose projectors are applied in real space on slabs. Structures were converged on r²SCAN+rVV10's own forces, to 0.03 eV/Å unless a doubt says otherwise, by our optimiser, in which a learned potential only chooses the next point. Each energy is then a single point from a fresh start, with its total moment held at a whole number. Where a closed shell on a slab had orbitals that polarise easily, or a narrow gap, a start with opposed moments was tried too, and a triplet if that won, if the gap was narrow or, in r²SCAN+rVV10, if one atom had filled and empty levels close together. A molecule with a small gap was tried at other total moments. Other methods began from r²SCAN+rVV10's moments, and on a slab kept an open shell's total. The lowest state is given, and that search can miss a lower one. The values in HSE06-D3(BJ), rev-vdW-DF2 and RPBE are such single points on r²SCAN+rVV10's structures, and not those methods' own minima or saddles. RPBE has no dispersion term, so can put a state that dispersion binds, as it does a large adsorbed molecule, far too high. Short launches in RPBE start each run, seed its spins, and print the charges of r²SCAN+rVV10's orbitals, which they then hold still. Their energies and forces, of which VASP can warn, aren't used.", "search": "Paths were searched with the potential PET-MAD (PET-MAD-S 1.6, learned from r²SCAN without spin), with D3(BJ) added. From 18 choices of reacting atoms it relaxed 268 poses with the bonds half made, tried to climb from 33 of them to saddles, and drove the bonds from 20 other starts, and found 34 paths, repeats included. The choices were of these sorts: at an NH₂ bonded to one Si, with that group's own hydrogen; at an NH bonded to two Si, with that group's own hydrogen; at an NH₂ bonded to one Si, with the proton of a neighbour, an NH bonded to two Si; at an NH bonded to two Si, with the proton of a neighbour, an NH₂ bonded to one Si; at an NH bonded to two Si, with that group's own hydrogen, from a start that also touches an NH₂ bonded to one Si; at an NH₂ bonded to one Si, with that group's own hydrogen, from a start that also touches an NH bonded to two Si; at an NH₂ bonded to one Si, with that group's own hydrogen, from a start that also touches an NH₂ bonded to one Si. A second learned potential made 192 further searches for saddles and relaxed 200 poses of the adsorbed gas. 7 of the lowest paths were then tried in DFT. The record gives one that runs downhill from the gas if there is one, and otherwise the lowest, preferring those without side reactions. Each saddle has a negative curvature in DFT, and was followed down on both sides. A lower path, or another reaction altogether, may exist. Any barrier between the gas and the path's start wasn't searched for in DFT.", "clusters": "A value “on a cluster” is the slab's in HSE06-D3(BJ), plus the named method's less HSE06-D3(BJ)'s on C9H26AlNO3Si, which is cut from each structure around the reacting atoms, with H on its 3 cut bonds. A gas is its own cluster. Those runs are PySCF's, all-electron and scalar-relativistic (X2C), with density fitting and no counterpoise correction. The functionals are in x2c-TZVPPall with added diffuse functions, and the VV10 and rVV10 terms are evaluated on densities that were converged without them. Whatever the cluster leaves out, such as most of a molecule's binding by dispersion, stays the hybrid's. As a test of the cut, the change from r²SCAN+rVV10 to HSE06-D3(BJ) in the barrier differs by 0.02 eV between cluster and slab, or 2% of that value. In six other cases, ωB97M-V's values on a cluster lay a mean 0.07 eV (6%) from its values on the whole slab in our DFT code, mostly binding more, and 0.19 eV (25%) for one adsorption.", "zero_point_terms": "They are harmonic, from the vibrations of 10 atoms at and around the reacting bonds, with all the others held. Each is for r²SCAN+rVV10's own states, and needn't suit a method whose value is between others. None is given for a value whose free molecule isn't wholly among those atoms. DFT's are from central differences of 0.03 Å, which soften the turning of an X–H, so that a free H₂'s or HF's reads up to about 200i cm⁻¹. "}, "known_errors": ["This sort of step missed our check against measurements. Against 4 measured apparent activation energies, of silanes with silica's OH and of water with Al–CH₃, with zero-point terms added, r²SCAN+rVV10 was off by 0.27 eV on average (31% of their mean size), and too low in 2. On the same structures the error was 0.26 eV (30%) in HSE06-D3(BJ), 0.28 eV (33%) in rev-vdW-DF2, 0.48 eV (56%) in RPBE. Of 5 differences over 0.3 eV between those cases, r²SCAN+rVV10 had the right sign in 3, and was off by 0.45 eV (55%) on average. One reference was measured in supercritical CO₂, and one is our slope through two measured rates. No barrier of a metal precursor, or on a nitride, was checked. As a rough test of energies, one molecule's ligand exchanges in r²SCAN+rVV10 released this share of a whole cycle's measured heat, which includes the film's condensation: 72% for Al₂O₃. These checks, and any counts of repeated searches, are from calculations in our DFT code, another code. On our DFT code's structures for 81 cases, VASP's barriers and energies differed from that code's by a mean 0.016 eV in r²SCAN+rVV10 (1.4% of their mean size), by 0.009 eV or less in HSE06-D3(BJ) and RPBE (under 1%), and by 0.031 eV in rev-vdW-DF2 (3%). In the 38 quickest of 64 cases that were repeated whole, r²SCAN+rVV10's values differed by a median 0.013 eV (1%). But three of those searches ended with another path or site, and had values up to fourfold, or 1.5 eV, apart.", "In 97 random steps of this kind, searched with one potential, a second search with twice the tries found a path more than 0.1 eV lower, or one with no barrier, in 16, where barriers averaged 0.9 eV. Three slower ones hadn't ended, and neither search can find a mechanism that wasn't among its routes.", "In our DFT code, a finer k-mesh moved barriers and reaction energies by under 0.01 eV on average (under 1%), and by 0.17 eV at most.", "Energies are electronic ones, extrapolated to no smearing, with no zero-point, thermal or entropy terms and no spin–orbit coupling. They hold for this slab and coverage, and the slab's size wasn't varied for this case."], "doubts": ["Some of these results are doubtful; see the notes after them."], "reacting_bonds": {"site_and_mechanism": "at an NH₂ bonded to one Si, with that group's own hydrogen", "bonds_to_form": ["H137–O175", "Al160–N134"], "bonds_to_break": ["N134–H137"], "bonds_free_to_break_or_stay": ["Al160–O175"]}, "outcome": "One saddle was found on the path. The path's largest rise is from the adsorbed complex to the products apart.", "values": [{"quantity": "barrier", "definition": "The energy of the saddle less that of the adsorbed complex. The path itself starts 0.08 eV above the latter, and no barrier between those two was calculated.", "eV": {"r²SCAN+rVV10": 1.16, "HSE06-D3(BJ)": 1.18, "rev-vdW-DF2": 1.1, "RPBE": 1.17, "ωB97M-V on a cluster": 1.27}, "agreement": "The slab's 3 methods with dispersion span 0.08 eV, or 7% of r²SCAN+rVV10's value.", "zero_point_term_to_add_eV": {"r²SCAN+rVV10": -0.13}}, {"quantity": "saddle's energy from the gas", "definition": "The energy of the saddle less that of the reactants apart. It's negative where the saddle lies below the gas's level.", "eV": {"r²SCAN+rVV10": -1.22, "HSE06-D3(BJ)": -1.23, "rev-vdW-DF2": -1.04, "RPBE": 0.61, "ωB97M-V on a cluster": -1.12}, "agreement": "The slab's 3 methods with dispersion agree on the sign, and span 0.19 eV, or 16% of r²SCAN+rVV10's value. RPBE, without dispersion, has the opposite sign to r²SCAN+rVV10."}, {"quantity": "reverse barrier", "definition": "The energy of the saddle less that of the path's end.", "eV": {"r²SCAN+rVV10": 0.38, "HSE06-D3(BJ)": 0.42, "rev-vdW-DF2": 0.37, "RPBE": 0.35, "ωB97M-V on a cluster": 0.54}, "agreement": "The slab's 3 methods with dispersion span 0.05 eV, or 13% of r²SCAN+rVV10's value.", "zero_point_term_to_add_eV": {"r²SCAN+rVV10": -0.11}}, {"quantity": "largest rise", "definition": "Each method's own largest rise from one state to a later one, between the reactants and the products, among the states that it calculated. In r²SCAN+rVV10 it's from the adsorbed complex to the products apart.", "eV": {"r²SCAN+rVV10": 2.35, "HSE06-D3(BJ)": 2.24, "rev-vdW-DF2": 2.14, "RPBE": 1.17, "ωB97M-V on a cluster": 2.27}, "agreement": "The slab's 3 methods with dispersion span 0.21 eV, or 9% of r²SCAN+rVV10's value."}, {"quantity": "adsorption energy", "definition": "The energy of the adsorbed complex less that of the reactants apart. It's negative where the gas binds, before it reacts. Only places near the reacting sites were searched.", "eV": {"r²SCAN+rVV10": -2.38, "HSE06-D3(BJ)": -2.42, "rev-vdW-DF2": -2.13, "RPBE": -0.56, "ωB97M-V on a cluster": -2.4}, "agreement": "The slab's 3 methods with dispersion agree on the sign, and span 0.29 eV, or 12% of r²SCAN+rVV10's value. RPBE, without dispersion, has the same sign as r²SCAN+rVV10."}, {"quantity": "reaction energy", "definition": "The energy of the products apart less that of the reactants apart. It's negative where the step releases energy. The surface after was relaxed from this path's end, and may not be in its lowest form.", "eV": {"r²SCAN+rVV10": -0.03, "HSE06-D3(BJ)": -0.17, "rev-vdW-DF2": 0.01, "RPBE": 0.59, "ωB97M-V on a cluster": -0.13}, "agreement": "The slab's 3 methods with dispersion lie on both sides of zero, and span 0.18 eV."}, {"quantity": "reaction energy to the lowest product found", "definition": "The same equation's energy, to the lowest product of a separate search over sites and conformers, which a learned potential proposed and DFT relaxed. No path to that product was calculated. This case's series take this value. Its route or site, before it relaxed: at an NH bonded to two Si, with that group's own hydrogen, from a start that also touches an NH₂ bonded to one Si. In it N101 is bonded to Si65, Si89 and Al160; N134 is bonded to H140, H137, Si86 and Al160; Al160 is bonded to O175, O186, N101, N134 and N153.", "eV": {"r²SCAN+rVV10": -1.23, "HSE06-D3(BJ)": -1.34, "rev-vdW-DF2": -1.07, "RPBE": 0.36}, "agreement": "The slab's 3 methods with dispersion agree on the sign, and span 0.27 eV, or 22% of r²SCAN+rVV10's value. RPBE, without dispersion, has the opposite sign to r²SCAN+rVV10."}, {"quantity": "reaction energy before anything leaves", "definition": "The energy of the path's end less that of the reactants apart.", "eV": {"r²SCAN+rVV10": -1.6, "HSE06-D3(BJ)": -1.65, "rev-vdW-DF2": -1.4, "RPBE": 0.26, "ωB97M-V on a cluster": -1.66}, "agreement": "The slab's 3 methods with dispersion agree on the sign, and span 0.25 eV, or 16% of r²SCAN+rVV10's value. RPBE, without dispersion, has the opposite sign to r²SCAN+rVV10."}, {"quantity": "desorption energy of what leaves", "definition": "The energy of the products apart less that of the path's end. It includes the surface's relaxation afterwards, and no barrier to it was searched for.", "eV": {"r²SCAN+rVV10": 1.58, "HSE06-D3(BJ)": 1.48, "rev-vdW-DF2": 1.41, "RPBE": 0.33, "ωB97M-V on a cluster": 1.53}, "agreement": "The slab's 3 methods with dispersion agree on the sign, and span 0.17 eV, or 11% of r²SCAN+rVV10's value. RPBE, without dispersion, has the same sign as r²SCAN+rVV10."}], "rate_constants": {"about": "log₁₀ of rates in s⁻¹ over one saddle at one site, by harmonic transition-state theory. Each takes its method's energies, and r²SCAN+rVV10's quantum vibrations of the atoms that the zero-point terms cover, with those under 50 cm⁻¹ raised to that. The spread is that of the methods with dispersion. It isn't the whole error, since tunnelling, other paths, anharmonic motion and the other atoms' entropy are left out. None is given where a barrier is too low for the theory, or from a molecule that the method binds by under 3kT. They haven't been checked against measurements, and aren't rates of growth or etching.", "tables": [{"of": "From the adsorbed complex over the saddle. The molecule can desorb instead, so this doesn't rank gases by how readily they react. The products lie above this saddle, so the whole step can be far slower.", "rates": [{"celsius": 100, "log10_per_second": {"r²SCAN+rVV10": -1.1, "HSE06-D3(BJ)": -1.5, "rev-vdW-DF2": -0.3, "RPBE": -1.3, "ωB97M-V on a cluster": -2.7}, "spread_in_decades": 2.4}, {"celsius": 200, "log10_per_second": {"r²SCAN+rVV10": 1.9, "HSE06-D3(BJ)": 1.6, "rev-vdW-DF2": 2.6, "RPBE": 1.8, "ωB97M-V on a cluster": 0.7}, "spread_in_decades": 1.9}, {"celsius": 300, "log10_per_second": {"r²SCAN+rVV10": 3.9, "HSE06-D3(BJ)": 3.6, "rev-vdW-DF2": 4.4, "RPBE": 3.7, "ωB97M-V on a cluster": 2.8}, "spread_in_decades": 1.6}, {"celsius": 400, "log10_per_second": {"r²SCAN+rVV10": 5.3, "HSE06-D3(BJ)": 5.1, "rev-vdW-DF2": 5.7, "RPBE": 5.2, "ωB97M-V on a cluster": 4.4}, "spread_in_decades": 1.3}]}, {"of": "Backwards from the path's end over the saddle. The molecule can desorb instead, so this doesn't rank gases by how readily they react.", "rates": [{"celsius": 100, "log10_per_second": {"r²SCAN+rVV10": 9.1, "HSE06-D3(BJ)": 8.6, "rev-vdW-DF2": 9.3, "RPBE": 9.5, "ωB97M-V on a cluster": 6.9}, "spread_in_decades": 2.4}, {"celsius": 200, "log10_per_second": {"r²SCAN+rVV10": 9.9, "HSE06-D3(BJ)": 9.5, "rev-vdW-DF2": 10.1, "RPBE": 10.2, "ωB97M-V on a cluster": 8.2}, "spread_in_decades": 1.9}, {"celsius": 300, "log10_per_second": {"r²SCAN+rVV10": 10.5, "HSE06-D3(BJ)": 10.2, "rev-vdW-DF2": 10.6, "RPBE": 10.7, "ωB97M-V on a cluster": 9.1}, "spread_in_decades": 1.5}, {"celsius": 400, "log10_per_second": {"r²SCAN+rVV10": 10.9, "HSE06-D3(BJ)": 10.6, "rev-vdW-DF2": 11.0, "RPBE": 11.1, "ωB97M-V on a cluster": 9.7}, "spread_in_decades": 1.3}]}]}, "notes": ["HSE06-D3(BJ)'s exact exchange is on VASP's coarser grid (PRECFOCK = Fast). "], "states": {"about": "All of these are r²SCAN+rVV10's, unless a key names another method. An atom's number is its place in the cell, and a bonded neighbour is any atom within about 1.3 times the sum of the covalent radii, which at a saddle can be a mere contact. Energies count from the surface before the step, with any arriving gas far away. An imaginary wavenumber is from DFT's curvature along a direction that the optimiser's model gave, so its size is roughly a lower limit. Stiff vibrations are the harmonic ones above 1300 cm⁻¹, of the atoms around the reacting bonds alone. A slab's gap and edges are those of the whole thin slab at its k-points, surface states and underside included, so they aren't the material's own. Where a molecule has no bound empty level, its LUMO is a state of its box. The dipole is the whole cell's, and is positive where its positive end is on top. Bader's charges are from VASP's smooth valence density, in basins that critic2 found, and in tests lay up to 0.23 e from those of our DFT code (about 6% of Si's, and 10% of H's). ", "in_order": [{"state": "the surface before the step", "is": "a minimum", "lengths_Å": {"N134–H137": 1.01}, "stiff_vibrations_per_cm": [1526, 3502, 3602], "bonded_neighbours_Å": {"N134": "H140 1.01, H137 1.01, Si86 1.73", "H137": "N134 1.01"}, "bader_charges_e": {"N134": -1.65, "H137": 0.41}, "gap_eV": {"r²SCAN+rVV10": 3.7, "HSE06-D3(BJ)": 4.14}, "band_edges_from_the_vacuum_eV": {"r²SCAN+rVV10": {"highest_filled": -4.24, "lowest_empty": -0.54}, "HSE06-D3(BJ)": {"highest_filled": -4.87, "lowest_empty": -0.73}}, "dipole_e_Å": 0.75}, {"state": "the arriving gas", "is": "a molecule of AlC₉H₂₁O₃", "lengths_Å": {"Al160–O175": 1.69}, "stiff_vibrations_per_cm": [1314, 1360, 2989], "bonded_neighbours_Å": {"Al160": "O164 1.69, O186 1.69, O175 1.69", "O175": "C173 1.42, Al160 1.69"}, "bader_charges_e": {"Al160": 2.43, "O175": -1.4}, "homo_lumo_gap_eV": {"r²SCAN+rVV10": 6.0, "HSE06-D3(BJ)": 6.74}}, {"state": "the adsorbed complex", "is": "a minimum off the path, the lowest that was found with the gas whole, which may lie at another site", "energy_eV": -2.38, "lengths_Å": {"Al160–O175": 1.74, "Al160–N134": 1.94, "Al160–H140": 2.4}, "stiff_vibrations_per_cm": [1301, 1345, 1574, 2926, 3245, 3411], "bonded_neighbours_Å": {"N134": "H140 1.02, H137 1.03, Si86 1.79, Al160 1.94", "H140": "N134 1.02", "Al160": "O186 1.73, O175 1.74, O164 1.74, N134 1.94", "O175": "C173 1.42, Al160 1.74"}, "bader_charges_e": {"N134": -1.77, "H140": 0.46, "Al160": 2.46, "O175": -1.38, "sum over the atoms from the gas": -0.04}, "gap_eV": {"r²SCAN+rVV10": 3.99, "HSE06-D3(BJ)": 4.57}, "dipole_e_Å": 0.15}, {"state": "the path's start", "is": "a minimum", "energy_eV": -2.29, "lengths_Å": {"H137–O175": 2.84, "Al160–N134": 1.94, "N134–H137": 1.02, "Al160–O175": 1.73}}, {"state": "the saddle", "is": "a saddle", "energy_eV": -1.22, "lengths_Å": {"H137–O175": 1.14, "Al160–N134": 1.89, "N134–H137": 1.44, "Al160–O175": 1.87}, "angles_deg": {"N134–H137–O175": 137, "Al160–O175–H137": 75, "H137–N134–Al160": 69, "O175–Al160–N134": 80}, "imaginary_wavenumber_per_cm": 867, "stiff_vibrations_per_cm": [1350, 1387, 1942, 3033, 3404], "bonded_neighbours_Å": {"N134": "H140 1.02, Si86 1.74, Al160 1.89", "H137": "O175 1.14, Al160 1.92", "Al160": "O186 1.71, O164 1.73, O175 1.87, N134 1.89, H137 1.92", "O175": "H137 1.14, C173 1.45, Al160 1.87"}, "bader_charges_e": {"N134": -1.9, "H137": 0.57, "Al160": 2.46, "O175": -1.31}, "gap_eV": {"r²SCAN+rVV10": 3.66, "HSE06-D3(BJ)": 4.11}, "dipole_e_Å": 0.65}, {"state": "the path's end", "is": "a minimum", "energy_eV": -1.6, "lengths_Å": {"H137–O175": 1.0, "Al160–N134": 1.81, "N134–H137": 3.18, "Al160–O175": 1.92}, "stiff_vibrations_per_cm": [1356, 1472, 3014, 3063, 3396], "bonded_neighbours_Å": {"N134": "H140 1.02, Si86 1.71, Al160 1.81", "H137": "O175 1.00", "Al160": "O186 1.72, O164 1.73, O175 1.92, N134 1.81", "O175": "H137 1.00, C173 1.47, Al160 1.92"}, "bader_charges_e": {"N134": -2.0, "H137": 0.66, "Al160": 2.46, "O175": -1.3}, "gap_eV": {"r²SCAN+rVV10": 3.64, "HSE06-D3(BJ)": 4.15}, "dipole_e_Å": 0.63}, {"state": "the surface after the step", "is": "a minimum", "lengths_Å": {"Al160–N134": 1.77}, "stiff_vibrations_per_cm": [3399], "bonded_neighbours_Å": {"N134": "H140 1.02, Si86 1.73, Al160 1.77", "Al160": "O186 1.69, O164 1.71, N134 1.77"}, "bader_charges_e": {"N134": -2.03, "Al160": 2.41}, "gap_eV": {"r²SCAN+rVV10": 3.53, "HSE06-D3(BJ)": 4.01}, "band_edges_from_the_vacuum_eV": {"r²SCAN+rVV10": {"highest_filled": -4.23, "lowest_empty": -0.69}, "HSE06-D3(BJ)": {"highest_filled": -4.83, "lowest_empty": -0.82}}, "dipole_e_Å": 0.77}, {"state": "the leaving gas", "is": "a molecule of C₃H₈O", "lengths_Å": {"H137–O175": 0.96}, "stiff_vibrations_per_cm": [1331, 1381, 2948, 3779], "bonded_neighbours_Å": {"H137": "O175 0.96", "O175": "H137 0.96, C173 1.43"}, "bader_charges_e": {"H137": 0.6, "O175": -1.17}, "homo_lumo_gap_eV": {"r²SCAN+rVV10": 6.26, "HSE06-D3(BJ)": 6.87}}]}, "structures": {"about": "Positions in Å of the reacting groups and the atoms that hold them, with the vacuum along +z. The slab is periodic in its plane, so two bonded atoms may be printed a cell apart. The minima and saddles are r²SCAN+rVV10's.", "the path's start": "Si86 1.54 9.85 12.95; N134 2.08 8.97 14.40; H137 3.10 8.89 14.30; H140 1.75 8.00 14.29; Al160 1.78 9.53 16.23; C161 1.70 13.29 17.62; C162 2.23 11.87 17.68; C163 3.69 11.83 18.09; O164 2.04 11.25 16.41; H165 0.63 13.30 17.37; H166 1.83 13.80 18.58; H167 2.24 13.85 16.85; H168 1.65 11.32 18.45; H169 3.83 12.24 19.09; H170 4.06 10.80 18.06; H171 4.29 12.44 17.40; C172 2.43 6.38 17.41; C173 3.48 7.39 16.97; C174 4.78 7.23 17.75; O175 3.01 8.71 17.12; H176 1.52 6.50 16.82; H177 2.18 6.55 18.47; H178 2.79 5.35 17.31; H179 3.72 7.19 15.90; H180 5.21 6.24 17.61; H181 5.50 7.99 17.43; H182 4.59 7.38 18.82; C183 -1.46 10.35 17.60; C184 -0.58 9.11 17.64; C185 -1.38 7.84 17.88; O186 0.14 8.99 16.42; H187 -2.17 10.29 16.77; H188 -0.84 11.24 17.44; H189 -2.01 10.48 18.54; H190 0.13 9.22 18.48; H191 -1.95 7.90 18.81; H192 -2.08 7.67 17.05; H193 -0.71 6.98 17.93", "the saddle": "Si86 1.53 9.82 13.02; N134 1.90 9.00 14.52; H137 3.18 8.66 15.08; H140 1.46 8.08 14.49; Al160 2.08 9.69 16.27; C161 2.09 13.60 17.36; C162 2.40 12.14 17.62; C163 3.82 11.96 18.16; O164 2.24 11.41 16.41; H165 1.06 13.73 17.01; H166 2.22 14.20 18.27; H167 2.76 14.00 16.59; H168 1.70 11.75 18.37; H169 3.96 12.51 19.09; H170 4.02 10.90 18.36; H171 4.55 12.31 17.42; C172 3.45 6.68 17.14; C173 4.43 7.73 16.67; C174 5.30 8.26 17.79; O175 3.74 8.85 16.06; H176 2.80 6.36 16.32; H177 2.82 7.07 17.94; H178 4.00 5.80 17.51; H179 5.07 7.32 15.87; H180 5.92 7.46 18.19; H181 5.95 9.06 17.43; H182 4.68 8.65 18.60; C183 -0.88 10.06 17.55; C184 -0.07 8.85 18.00; C185 -0.67 7.54 17.51; O186 1.27 8.94 17.57; H187 -0.90 10.13 16.45; H188 -0.45 10.98 17.94; H189 -1.92 9.99 17.90; H190 -0.06 8.84 19.10; H191 -1.69 7.41 17.86; H192 -0.67 7.53 16.41; H193 -0.07 6.70 17.86", "the path's end": "Si86 1.55 9.81 13.06; N134 2.07 8.98 14.45; H137 5.09 8.48 15.30; H140 1.85 7.99 14.33; Al160 2.78 9.25 16.10; C161 2.22 12.73 17.58; C162 3.21 11.58 17.68; C163 4.61 12.10 18.02; O164 3.25 10.88 16.46; H165 1.22 12.36 17.37; H166 2.19 13.31 18.50; H167 2.52 13.40 16.76; H168 2.88 10.90 18.48; H169 4.61 12.61 18.99; H170 5.32 11.28 18.06; H171 4.94 12.81 17.26; C172 4.17 6.36 17.55; C173 5.09 7.42 17.00; C174 5.63 8.34 18.08; O175 4.40 8.23 15.98; H176 3.64 5.87 16.73; H177 3.43 6.80 18.22; H178 4.76 5.62 18.09; H179 5.92 6.95 16.45; H180 6.17 7.76 18.83; H181 6.31 9.09 17.66; H182 4.80 8.86 18.57; C183 -0.09 9.63 17.65; C184 0.71 8.35 17.85; C185 0.08 7.19 17.09; O186 2.05 8.50 17.47; H187 -0.08 9.92 16.60; H188 0.35 10.44 18.24; H189 -1.13 9.51 17.97; H190 0.70 8.10 18.93; H191 -0.96 7.01 17.41; H192 0.07 7.42 16.01; H193 0.65 6.28 17.24"}, "notes_on_the_results": {"doubts": ["This path's product lies 1.2 eV above the lowest that was found in r²SCAN+rVV10, so the rise to it is this path's alone, and the step's may be far lower."]}, "run_times": ["search for the step's paths with the learned potential PET-MAD and D3(BJ) (193 atoms): 12,652 s on 16 vCPUs (AMD EPYC).", "first guesses at the step's saddles with the learned potential PET-MAD and D3(BJ) (193 atoms): 1,146 s on 16 vCPUs (AMD EPYC).", "searches for saddles and their ends with a learned potential, and not DFT, 3 runs (193 atoms): 35 to 382 s each on one shared H100.", "relaxations with a learned potential, and not DFT, 2 runs (181 to 193 atoms): 61 to 68 s each on one shared H100.", "checks of the proposed structures with the learned potential PET-MAD and D3(BJ), 2 runs (193 atoms): 84 to 608 s each on 8 vCPUs (AMD EPYC).", "search for the lowest product with the learned potential PET-MAD and D3(BJ) (193 atoms): 1,122 s on 16 vCPUs (AMD EPYC).", "single points of a molecule or a capped cluster in HSE06-D3(BJ), ωB97M-V, r²SCAN+rVV10, in a triple-zeta basis, in PySCF, 2 runs (7 to 12 atoms): 25 to 56 s each on 8 vCPUs (AMD EPYC, Intel Xeon).", "single points of a molecule or a capped cluster in HSE06-D3(BJ), ωB97M-V, r²SCAN+rVV10, in a triple-zeta basis, in PySCF, 5 runs (29 to 41 atoms): 228 to 524 s each on 16 vCPUs (AMD EPYC, Intel Xeon)."]}